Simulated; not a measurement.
{"formula": "SrLaGa2", "space_group": "P2_1/m", "property": "Bader charges", "method": {"name": "r²SCAN, with Bader's analysis of the density", "program": "our DFT code", "known_error": "In our tests on over 100 crystals, our DFT code's and VASP's mean charges of an element differed by 0.01 e in the median, and by about 0.3 e at most, in perchlorates, where our DFT code's match a calculation with all the electrons."}, "notes": ["A Bader charge is not an oxidation state: in a salt it's usually smaller, and in an alloy it also counts how the atoms share the space.", "Our own script averages the atoms' charges, and gives any maximum of the density on a bond between two like atoms of a non-metal or metalloid to those atoms.", "Electrons between the atoms, as in an electride, count as an atom's unless the density has a maximum there."], "values": {"mean_charges_e": {"Sr": 1.3, "La": 1.28, "Ga": -1.29}, "mean_basin_volumes_Å3": {"Sr": 23.1, "La": 27.5, "Ga": 34.0}}, "structure": {"cell": {"a": 6.35, "b": 4.362, "c": 9.164, "beta": 110.93}, "sites": [["Sr", "2e", 0.2239, 0.25, 0.4323], ["La", "2e", 0.2193, 0.25, 0.9281], ["Ga", "2e", 0.6244, 0.25, 0.2614], ["Ga", "2e", 0.6334, 0.25, 0.8009]], "relaxed_in": "r²SCAN", "starting_structure": "a calculated one from the Alexandria database"}, "ground_state": {"method": "r²SCAN", "program": "our DFT code", "energy_above_hull_meV_per_atom": 20, "magnetic_order": "none"}, "run_times": {"this_property": ["Our DFT code, r²SCAN single point with Bader charges (8 atoms, 378 k-points): 13 s on 16 vCPUs (AMD EPYC)."]}}